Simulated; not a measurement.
{"formula": "MgNi3Ga2", "space_group": "P6_3/mmc", "property": "electric field gradients and quadrupole couplings", "method": {"name": "r²SCAN", "program": "our DFT code", "known_error": "In our tests on 74 crystals, 83 quadrupole couplings of various elements lay typically 10% from the measured ones, and within 25% four times in five, though small ones can be far off."}, "notes": ["The gradients are for atoms at rest. Vzz is the tensor's principal value of largest size. A coupling is the size of eQVzz/h, for the isotope's tabulated quadrupole moment Q (Stone, IAEA, INDC(NDS)-0833, 2021). A site's number counts its element's sites in the structure's order."], "caution": "Some of these results are doubtful; see the notes after them.", "values": {"sites": {"Mg": {"Vzz_1e21_V_per_m2": -0.64, "asymmetry": 0.0, "isotope": "25Mg", "quadrupole_coupling_size_MHz": 3.09, "highest_NQR_line_MHz": 0.926}, "Ni1": {"Vzz_1e21_V_per_m2": null}, "Ni2": {"Vzz_1e21_V_per_m2": -2.18, "asymmetry": 0.0, "isotope": "61Ni", "quadrupole_coupling_size_MHz": 8.53, "highest_NQR_line_MHz": 4.26}, "Ga": {"Vzz_1e21_V_per_m2": 7.03, "asymmetry": 0.0, "Vzz_axis": "along c (towards a neighbouring Ni)", "isotope": "69Ga", "quadrupole_coupling_size_MHz": 29.1, "highest_NQR_line_MHz": 14.5}}}, "structure": {"cell": {"a": 4.038, "c": 10.96}, "sites": [["Mg", "2b", 0, 0, 0.25], ["Ni", "2a", 0, 0, 0], ["Ni", "4f", "1/3", "2/3", 0.1293], ["Ga", "4f", "1/3", "2/3", 0.5921]], "relaxed_in": "r²SCAN", "starting_structure": "a calculated one from the Alexandria database"}, "ground_state": {"method": "r²SCAN", "program": "our DFT code", "energy_above_hull_meV_per_atom": 6, "magnetic_order": "none"}, "notes_on_the_results": {"notes": ["In 10²¹ V/m², Vzz comes out as −0.06 (asymmetry 0.00) at Ni1. That isn't given as a value, since it changes much with the k-points.", "By Löwdin's projections, Ga's p orbital along the axis of Vzz holds 0.81 electrons, and the two across it 0.96 each on average. These counts move charge from anions to cations, so they compare only between sites with like neighbours, and to about 0.03 electron. In our tests an imbalance of under 0.2 electron followed the gradient poorly.", "The gradient at Ni2 is less sure than the known error says. In our repeats of gradients over 0.3 × 10²¹ V/m² that passed our other checks, our DFT code's and VASP's sizes differed by over a quarter at 17 of 48 sites of Ni and 12 of 44 of Ir, against 4% of all others.", "At Mg and Ni2, a coarser mesh of k-points may change the gradient by up to a quarter, or by 0.04 × 10²¹ V/m² where it is small."]}, "run_times": {"this_property": ["Our DFT code, r²SCAN single point with electric field gradients (12 atoms, 1,536 k-points): 10 s on 16 vCPUs (AMD EPYC).", "Our DFT code, r²SCAN single point with electric field gradients (12 atoms, 720 k-points): 20 s on 4 vCPUs (AMD EPYC).", "Our DFT code, r²SCAN single point (12 atoms, 720 k-points): 29 s on 4 vCPUs (AMD EPYC).", "Together these used 5.9 vCPU-minutes."]}}